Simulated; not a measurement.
{"formula": "Ba3MnUS6", "space_group": "R-3c", "property": "relaxed structure and formation energy", "method": {"name": "r²SCAN+rVV10", "program": "dft", "known_error": "On compounds of Pa to Cm in our tests, with or without rVV10, it missed over 50 measured formation enthalpies by 0.07 to 0.08 eV per atom and 147 volumes by 2.2% on average."}, "notes": ["A learned potential took the relaxation's first steps, and DFT finished it. No distortion of lower symmetry was looked for, except any that an order of spins or orbitals brings, so the crystal may be unstable against one.", "The values with spin–orbit coupling rest on a further run, with no atom moved and the spins started along c. All the others leave it out. With Pa to Cm we haven't tested the coupling's effect on the formation energy against measurement, and it can differ much between functionals and between programs.", "The hull is built from a list of measured and predicted phases of these elements, in the same method. Most of those were relaxed by a learned potential and then loosely by DFT, which in a few left the potential's cell as it was.", "In our tests the cohesive energies of 22 transition metals missed by 0.4 eV per atom on average, and a compound carries its elements' errors in proportion.", "In our tests the cohesive energies of Th to Cm missed by up to 1 eV per atom.", "Our list of phases has no other structure of this formula, so none was compared.", "A partly filled 5f shell has several states in r²SCAN, and a calculation can end in one that is up to 0.1 eV per atom above the lowest, with another gap and another ranking of the magnetic orders.", "The moments on uranium are the spins alone, without the orbital moment, which opposes the spin and is usually as large or larger. The real moments on uranium, and their order, may be quite different, or they may vanish.", "Uranium has no stable isotope, so this crystal is radioactive.", "Its gap is called direct or indirect in the zone of the magnetic cell, which is twice as large as the crystal's primitive cell and folds its bands. r²SCAN puts the filled 5f levels of uranium too high and the empty ones too low, so the real gap may be much wider than r²SCAN's.", "With spin–orbit coupling a gap in r²SCAN+rVV10 is usually too narrow, so it needn't be nearer the real one than the gap without.", "r²SCAN+rVV10 can choose the wrong magnetic order, or give one to a crystal that really has none."], "caution": "Some of these results are doubtful; see the notes after them.", "structure": {"cell": {"a": 12.041, "c": 13.624}, "sites": [["Ba", "18e", 0.3802, 0, 0.25], ["Mn", "6b", 0, 0, 0], ["U", "6a", 0, 0, 0.25], ["S", "36f", 0.0258, 0.1805, 0.3825]], "relaxed_in": "r²SCAN+rVV10", "before_relaxation": {"source": "a calculated one from the Materials Project", "space_group": "R-3c", "cell": {"a": 12.146, "c": 13.572}, "sites": [["Ba", "18e", 0.3809, 0, 0.25], ["Mn", "6b", 0, 0, 0], ["U", "6a", 0, 0, 0.25], ["S", "36f", 0.0261, 0.1785, 0.382]]}}, "values": {"formation_energy_eV_per_atom": -2.106, "energy_above_hull_meV_per_atom": 0, "cohesive_energy_eV_per_atom": 5.25, "band_gap_eV": 0.71, "gap_is_direct": false, "least_direct_gap_eV": 0.75, "density_g_per_cm3": 5.23, "volume_Å3_per_atom": 25.92, "magnetic_order": "antiferromagnetic", "kind_of_order_is_decided_in_this_method": false, "net_moment_μB_per_formula_unit": 0.0, "formation_energy_with_spin_orbit_eV_per_atom": -2.107, "band_gap_with_spin_orbit_eV": 0.51, "dimensions_of_bonding": 3, "is_polar": false, "nearest_neighbours_Å": {"Mn–S": 2.59, "U–S": 2.72, "Ba–S": 3.14}, "neighbours": {"Ba": "8 S at 3.14 to 3.30 Å", "Mn": "6 S at 2.59 Å [MnS₆ octahedron, angles 86 to 94°]", "U": "6 S at 2.72 Å [distorted US₆ trigonal prism]", "S": "1 Mn at 2.59 Å, 1 U at 2.72 Å and 4 Ba at 3.14 to 3.30 Å"}, "shortest_distances_of_other_pairs_Å": {"Mn–U": 3.41, "Ba–Mn": 3.93}, "lowest_mixture_of_other_formulas": [{"formula": "Ba2MnS3", "space_group": "Pnma", "share_of_atoms": 0.545, "formation_energy_eV_per_atom": -2.046, "structure_is_from": "the Materials Project"}, {"formula": "BaU2S5", "space_group": "P2_1/c", "share_of_atoms": 0.242, "formation_energy_eV_per_atom": -2.038, "structure_is_from": "the Materials Project"}, {"formula": "Ba2US4", "space_group": "Pbam", "share_of_atoms": 0.212, "formation_energy_eV_per_atom": -2.22, "structure_is_from": "Alexandria"}], "energy_above_that_mixture_meV_per_atom": -25}, "notes_on_the_results": {"notes": ["Through its 8 S, Ba shares faces with 4 Ba and 2 Mn, edges with 4 Ba and 3 U, and corners with 4 Ba, 2 Mn and 2 U. Through its 6 S, Mn shares faces with 6 Ba and 2 U, and corners with 6 Ba. Through its 6 S, U shares faces with 2 Mn, edges with 9 Ba, and corners with 6 Ba.", "The formation energy is relative to bcc Ba, antiferromagnetic δ-Mn (lower in r²SCAN+rVV10 than its usual form), α-U and orthorhombic S₈.", "The relaxed crystal is itself among the listed phases, one from the Materials Project, and the Materials Project or the COD lists a sample in its space group.", "The magnetic order is undecided, since the states that were compared may fill their orbitals differently.", "Spin–orbit coupling changes the gap by at most a third, and on average narrows the direct gaps by under a third of the least one, so the bands are taken not to be inverted by it. Its band edges weren't searched for again with spin–orbit coupling, so its gap with that may be too wide."]}, "run_times": {"relaxation_and_ground_state": ["r²SCAN+rVV10 single point, 18 runs (spin-polarised): from 26 s (22 atoms, 54 k-points, light settings) to 12 min (22 atoms, 81 k-points) on 16 vCPUs (AMD EPYC), summing to 34 min.", "r²SCAN+rVV10 relaxation, 4 runs (spin-polarised): from 2.0 min (22 atoms, 54 k-points, 6 steps) to 8.9 min (22 atoms, 36 k-points, 6 steps) on 16 vCPUs (AMD EPYC), summing to 21 min.", "r²SCAN+rVV10 single point with band energies, 3 runs (44 atoms, spin-polarised): from 95 s (12 k-points, bands at 12 k-points) to 4.7 min (54 k-points, bands at 57 k-points) on 16 vCPUs (AMD EPYC), summing to 9.5 min.", "r²SCAN+rVV10+SOC single point with band energies (44 atoms, 12 k-points, bands at 12 k-points): 22 min on 16 vCPUs (AMD EPYC).", "Together these used 23 vCPU-hours."]}}